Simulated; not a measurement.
{"formula": "Pd4Au3Al", "space_group": "I4/mmm", "property": "relaxed structure and formation energy", "method": {"name": "r²SCAN", "program": "dft", "known_error": "On alloys and other crystals with few anions or none in our tests, it missed measured formation enthalpies by 0.05 eV per atom and volumes by 1.5% on average. Its competing phases and elements may have used any of our builds. Put on one zero, their energies agreed within 0.13 meV per atom in nine of ten, but about one magnetic run in fifty ended in another state."}, "notes": ["A learned potential took the relaxation's first steps, and DFT finished it. No distortion of lower symmetry was looked for, except any that an order of spins or orbitals brings, so the crystal may be unstable against one.", "The values with spin–orbit coupling rest on a further run, with no atom moved. All the others leave it out.", "The hull is built from a list of measured and predicted phases of these elements, in the same method. Most of those were relaxed by a learned potential and then loosely by DFT, which in a few left the potential's cell as it was.", "In our tests the cohesive energies of 22 transition metals missed by 0.4 eV per atom on average, and a compound carries its elements' errors in proportion.", "The states at the Fermi level are averaged over about 0.1 eV.", "A label such as Au1 counts that element's sites, in the structure's order.", "The formation energy is relative to fcc Pd (ferromagnetic in r²SCAN, unlike the real metal; the moments lower that metal by about 10 meV per Pd atom), fcc Au and fcc Al.", "Our list of phases has no other structure of this formula, so none was compared."], "values": {"formation_energy_eV_per_atom": -0.371, "energy_above_hull_meV_per_atom": 8, "cohesive_energy_eV_per_atom": 4.15, "band_gap_eV": 0.0, "states_at_fermi_level_per_eV_per_atom": 0.18, "unenhanced_sommerfeld_coefficient_mJ_per_K2_per_mol_of_atoms": 0.43, "density_g_per_cm3": 13.81, "volume_Å3_per_atom": 15.68, "magnetic_order": "none", "formation_energy_with_spin_orbit_eV_per_atom": -0.377, "band_gap_with_spin_orbit_eV": 0.0, "states_at_fermi_level_with_spin_orbit_per_eV_per_atom": 0.19, "dimensions_of_bonding": 3, "is_polar": false, "nearest_neighbours_Å": {"Pd–Al": 2.7, "Pd–Au": 2.7}, "neighbours": {"Pd": "6 Au (2 at 2.70, 2 at 2.82 and 2 at 2.84 Å), 2 Al at 2.70 Å and 4 Pd at 2.92 Å [cuboctahedron]", "Au1": "8 Pd at 2.70 Å and 4 Al at 2.92 Å [cuboctahedron]", "Au2": "8 Pd (4 at 2.82 and 4 at 2.84 Å) and 4 Au at 2.92 Å [cuboctahedron]", "Al": "8 Pd at 2.70 Å and 4 Au at 2.92 Å [cuboctahedron]"}, "lowest_mixture_of_other_formulas": [{"formula": "Pd4Au7", "space_group": "P-1", "share_of_atoms": 0.458, "formation_energy_eV_per_atom": -0.107, "structure_is_by_analogy": true}, {"formula": "Pd5Al2", "space_group": "Pnma", "share_of_atoms": 0.292, "formation_energy_eV_per_atom": -0.731, "structure_is_by_analogy": true}, {"formula": "Pd3Au2Al", "space_group": "Cmmm", "share_of_atoms": 0.25, "formation_energy_eV_per_atom": -0.467, "structure_is_from": "Alexandria"}], "energy_above_that_mixture_meV_per_atom": 8}, "structure": {"cell": {"a": 4.13, "c": 14.713}, "sites": [["Pd", "8g", 0, 0.5, 0.1181], ["Au", "2a", 0, 0, 0], ["Au", "4e", 0, 0, 0.2491], ["Al", "2b", 0, 0, 0.5]], "relaxed_in": "r²SCAN", "before_relaxation": {"source": "a calculated one from the Alexandria database", "space_group": "I4/mmm", "cell": {"a": 4.174, "c": 14.821}, "sites": [["Pd", "8g", 0, 0.5, 0.1182], ["Au", "2a", 0, 0, 0], ["Au", "4e", 0, 0, 0.2493], ["Al", "2b", 0, 0, 0.5]]}}, "notes_on_the_results": {"notes": ["The relaxed crystal is itself among the listed phases, one from Alexandria.", "No lower state came from starting with parallel spins.", "Its electrons could fill whole bands, but these overlap the next by at least 1.06 eV."]}, "run_times": {"relaxation_and_ground_state": ["The learned potential PET-MAD, first guess at the structure, which DFT may not use (8 atoms): 19 s on 4 vCPUs (AMD EPYC).", "r²SCAN single point, 5 runs (8 atoms): from 7 s (243 k-points, light settings) to 14 s (800 k-points) on 4 vCPUs (AMD EPYC), summing to 50 s.", "r²SCAN relaxation (8 atoms, 400 k-points, 7 steps): 20 s on 4 vCPUs (AMD EPYC).", "r²SCAN relaxation (8 atoms, 800 k-points, 5 steps): 11 s on 16 vCPUs (AMD EPYC).", "r²SCAN single point with band energies (8 atoms, 400 k-points, bands at 172 k-points): 22 s on 4 vCPUs (AMD EPYC).", "r²SCAN single point with density of states (8 atoms, 147 k-points, 1,176-point k-mesh for the density of states): 15 s on 4 vCPUs (AMD EPYC).", "r²SCAN+SOC single point with density of states (8 atoms, 147 k-points, 1,176-point k-mesh for the density of states): 17 s on 16 vCPUs (AMD EPYC).", "Together these used 16 vCPU-minutes."]}}